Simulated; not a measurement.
{"formula": "BaCuOsO6", "space_group": "C2", "property": "band gap", "method": {"name": "HSE06, without phonons or spin–orbit coupling, but for the values that name the coupling", "program": "dft", "known_error": "In our tests on nine magnetic oxides of copper, HSE06's gap was always wider than the measured one, by 1.4 eV on average."}, "notes": ["Whether the gap is direct is judged in the zone of the magnetic cell, which is twice as large as the crystal's primitive cell and folds its bands.", "HSE06 can hold up moments and open a false gap in a compound of more than divalent copper that is really a metal.", "That is with the moments along c, and is only an estimate, since a magnet's band edges may be other states in the two methods.", "The remaining notes are on the crystal's structure and ground state.", "r²SCAN can choose the wrong magnetic order, or give one to a crystal that really has none."], "caution": "The crystal's structure or ground state is in some doubt; see the notes after the results.", "values": {"band_gap_eV": 1.38, "gap_type": "direct", "least_direct_gap_eV": 1.38, "band_gap_with_spin_orbit_eV": 1.27, "sizes_of_the_largest_moments_within_atomic_spheres_μB": {"Cu": 0.7, "O": 0.13}}, "structure": {"cell": {"a": 5.487, "b": 8.851, "c": 5.518, "beta": 93.94}, "sites": [["Ba", "2a", 0, 0, 0], ["Cu", "2b", 0, 0.6949, 0.5], ["Os", "2b", 0, 0.3591, 0.5], ["O", "4c", 0.1064, 0.5301, 0.6929], ["O", "4c", 0.1523, 0.244, 0.7295], ["O", "4c", 0.2092, 0.8453, 0.6588]], "relaxed_in": "r²SCAN", "starting_structure": "a calculated one from the Alexandria database"}, "ground_state": {"method": "r²SCAN", "program": "dft", "energy_above_hull_meV_per_atom": 52, "band_gap_eV": 0.4, "band_gap_with_spin_orbit_eV": 0.28, "magnetic_order": "antiferromagnetic", "kind_of_order_is_decided_in_this_method": false}, "notes_on_the_results": {"notes": ["The gap with spin–orbit coupling is HSE06's, less the 0.11 eV that the coupling takes from the gap in r²SCAN on this structure.", "The coupling changes the ground state's gap by at most a third, and on average narrows its direct gaps by under a third of the least one, so the bands are taken not to be inverted by it.", "The remaining notes are on the crystal's structure and ground state.", "The magnetic order is undecided, since the lowest states are too close to rank with confidence.", "The gap depends on the order: in r²SCAN and on the same k-points, another state, with a net moment of 1.0 μB per formula unit, has a gap that is 0.11 eV narrower."]}, "run_times": {"this_property": ["HSE06 single point with band energies (18 atoms, 30 k-points, bands at 6 k-points, spin-polarised): 77 s on 16 vCPUs (Intel Xeon)."]}}